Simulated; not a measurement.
{"formula": "ScIrGaAl4", "space_group": "P4/mmm", "property": "Bader charges", "method": {"name": "r²SCAN, with Bader's analysis of the density", "program": "our DFT code", "known_error": "In our tests on over 100 crystals, our DFT code's and VASP's mean charges of an element differed by 0.01 e in the median, and by about 0.3 e at most, in perchlorates, where our DFT code's match a calculation with all the electrons."}, "notes": ["A Bader charge is not an oxidation state: in a salt it's usually smaller, and in an alloy it also counts how the atoms share the space.", "Our own script averages the atoms' charges, and gives any maximum of the density on a bond between two like atoms of a non-metal or metalloid to those atoms.", "Electrons between the atoms, as in an electride, count as an atom's unless the density has a maximum there.", "The values leave out spin–orbit coupling."], "structure": {"cell": {"a": 4.207, "c": 6.68}, "sites": [["Sc", "1a", 0, 0, 0], ["Ir", "1b", 0, 0, 0.5], ["Ga", "1c", 0.5, 0.5, 0], ["Al", "4i", 0, 0.5, 0.2976]], "relaxed_in": "r²SCAN", "starting_structure": "a calculated one from the Open Quantum Materials Database"}, "values": {"mean_charges_e": {"Sc": 1.36, "Ir": -5.32, "Ga": -1.38, "Al": 1.34}, "mean_basin_volumes_Å3": {"Sc": 11.5, "Ir": 41.2, "Ga": 24.4, "Al": 10.3}}, "ground_state": {"method": "r²SCAN", "program": "our DFT code", "energy_above_hull_meV_per_atom": 2, "magnetic_order": "none"}, "run_times": {"this_property": ["Our DFT code, r²SCAN single point with Bader charges (7 atoms, 720 k-points): 17 s on 4 vCPUs (AMD EPYC)."]}}